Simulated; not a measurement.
{"formula": "RbCuPuCl5", "space_group": "C2/c", "property": "refractive index and optical absorption", "method": {"name": "r²SCAN+rVV10 by independent particles, moved to HSE06's gap, without excitons, local fields, phonons or spin–orbit coupling", "program": "dft", "known_error": "We have no test on magnets, and in our tests on 54 other crystals with direct gaps over 1.2 eV, it missed the refractive index measured below the gap by 3% on average."}, "notes": ["Spin–orbit coupling, which is left out, splits a partly filled f shell, and may change the gap and this spectrum markedly.", "The onsets share the error of HSE06's gap. We have no test on such magnets, and in our tests on four magnetic dioxides of actinides HSE06 missed the measured gap by 0.3 eV on average.", "Coordinates of k are in the reciprocal axes of the conventional cell.", "The remaining notes are on the crystal's structure and ground state.", "r²SCAN binds monovalent Cu in halides too weakly against divalent Cu and the metal, by 0.3 to 0.5 eV for each Cu atom in our tests against measurement. So it makes the real CuCl, CuBr and CuI unstable, and halides with less Cu too stable.", "A partly filled 5f shell has several states in r²SCAN, and a calculation can end in one that is up to 0.1 eV per atom above the lowest, with another gap and another ranking of the magnetic orders.", "r²SCAN puts the filled 5f levels of plutonium too high and the empty ones too low, so the real gap may be much wider than r²SCAN's, as it was by 1.5 to 2 eV in our tests of three dioxides.", "r²SCAN+rVV10 can choose the wrong magnetic order, or give one to a crystal that really has none."], "caution": "Some of these results are doubtful; see the notes after them.", "values": {"refractive_index_at_long_wavelengths": 1.77, "electronic_permittivity": 3.14, "refractive_index_at_589_nm": 1.84, "refractive_index_at_589_nm_by_polarisation": {"at 27° from c": 1.79, "at 48° from a": 1.85, "along b": 1.87}, "birefringence_at_long_wavelengths": 0.06, "birefringence_at_589_nm": 0.085, "abbe_number": 10, "onset_of_direct_absorption_at_1_per_μm_eV": 2.91, "onset_above_band_gap_eV": 0.06, "onset_of_direct_absorption_at_10_per_μm_eV": 3.02, "direct_absorption_at_589_nm_per_μm": 0, "efficiency_of_an_ideal_solar_cell_0.5_μm_thick_by_direct_absorption_percent": 5.6}, "structure": {"cell": {"a": 8.698, "b": 11.769, "c": 9.882, "beta": 111.28}, "sites": [["Rb", "4e", 0, 0.3632, 0.25], ["Cu", "4e", 0, 0.6913, 0.25], ["Pu", "4a", 0, 0, 0], ["Cl", "4e", 0, 0.0951, 0.25], ["Cl", "8f", 0.1171, 0.2067, 0.6145], ["Cl", "8f", 0.1879, 0.4188, 0.9344]], "relaxed_in": "r²SCAN+rVV10", "starting_structure": "a calculated one from the Alexandria database"}, "ground_state": {"method": "r²SCAN+rVV10", "program": "dft", "energy_above_hull_meV_per_atom": 75, "magnetic_order": "ferromagnetic", "kind_of_order_is_decided_in_this_method": false}, "notes_on_the_results": {"notes": ["Every transition is moved up by 1.94 eV, which makes the least direct gap 2.89 eV, as in HSE06. The band gap in HSE06 is 2.85 eV, and without phonons nothing is absorbed between the two.", "The transition across r²SCAN+rVV10's least direct gap, at the zone-boundary point k = (0.5, 0.5, 0), is forbidden or nearly so: its Kane energy 2|p|²/m is under 0.01 eV. No transition at that point up to 3.0 eV higher has a mean Kane energy of 1 eV.", "The polarisations' onsets lie close together: their spread, from where one reaches 1 per μm to where all do, is 0.03 eV.", "Up to 10 eV, the mean ε₂, smoothed by 0.1 eV, has peaks of 1.8 at 3.1 eV and 1.9 at 5.7 eV.", "Sunlight (AM1.5G) offers 2.8 mA/cm² above the band gap of 2.85 eV, of which a film 500 nm thick on a mirror, with no reflection at its front, absorbs 2.4. With only the radiative loss of a perfect absorber with that gap, a film's efficiency would be 5.6%. That is as uncertain as the absorption near the edge.", "The shift exceeds the gap that it corrects, so the strength of the absorption near the edge is uncertain. Where that absorption is strong, the index is uncertain too, even at long wavelengths. In a magnet one shift for all transitions is crude, and those within an ion's own shell, which colour many such crystals, are missing. With Pu, spin–orbit coupling could lower the edge by anything from almost nothing to about 1.2 eV, and no value from this spectrum is corrected for that. If p, d or f levels of Pu form a band edge, spin–orbit coupling mixes them, which can brighten a weak or forbidden transition, though not one that parity forbids. r²SCAN+rVV10 misplaces the f levels of Pu, so the transitions from or to them are unreliable.", "The remaining notes are on the crystal's structure and ground state.", "The ground state's moments on plutonium are the spins alone, without the orbital moments that spin–orbit coupling brings. The real moments on plutonium, and their order, may be quite different, or they may vanish.", "The magnetic order is undecided, since the lowest states are too close to rank with confidence.", "The gap depends on the order: in r²SCAN+rVV10 and on the same k-points, another state, with opposed spins and no net moment, has a gap that is 0.06 eV wider."]}, "run_times": {"this_property": ["HSE06 single point with band energies, 2 runs (16 atoms, 18 k-points, bands at 4 k-points, spin-polarised): 9.9 to 14 min each on 16 vCPUs (Intel Xeon).", "PBEsol+U single point, 2 runs (16 atoms, 9 k-points, spin-polarised): 18 to 64 s each on 4 vCPUs (Intel Xeon).", "PBEsol+U search for the lowest filling of the orbitals (16 atoms, 9 k-points, spin-polarised, light settings): 76 s on 4 vCPUs (Intel Xeon).", "r²SCAN+rVV10 single point with independent-particle optics, 2 runs (16 atoms, 96 k-points, spin-polarised): 4.9 min (1 k-point for the optics, 50 empty bands) and 27 min (107 empty bands, k·p interpolation between the k-points) on 16 vCPUs (Intel Xeon).", "Together these used 15 vCPU-hours."]}}